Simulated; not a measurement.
{"material": "amorphous SiO₂/largely crystalline HfO₂ with an oxide layer of 50% V and 50% Y, at 3.6×10¹⁴ cations/cm²", "family": "thinner and thicker dipole layers between amorphous silica and largely crystalline hafnia", "design": {"dopant": "V", "codopant": "Y", "share": 50, "cations": 4}, "added_cations_1e14_per_cm2": {"V": 1.81, "Y": 1.81}, "method": "Learned potentials made this structure. NEP89 quenched the two films, and PET-MAD relaxed them, and then, with every mass set to 25 u, melted the middle of the stack at 5000 K, held it at 3200 K for 4.5 ps, cooled it to 1400 K in 9 ps and then to 100 K, and relaxed it. r²SCAN at 500 eV (PAW, Γ point, dipole correction) then relaxed it for up to 12 steps, towards 0.12 eV/Å. Atoms tagged 0 stayed where the potentials put them, and those tagged 2 moved as one body. The undoped stacks' and crystalline oxides' values were calculated beforehand in the DFT code, with the same PAW files. A threshold shift is the vacuum step of a blank, which is the same stack with a layer of HfO₂, less this stack's. The blank's layer has as many cations as this one. What HSE06 adds to the blank is taken from a blank with eight. No cell was tested for whether bonds still join the silica to the hafnia.", "check_against_measurements": "At this dose the method failed its check. With La, Al and Y, mean shifts from the blank were 0.165 V off, where predicting no shift gives 0.166, though the three came out in the measured order. From the stack with no layer, which wasn't the check's zero, they were 0.05 V off. The measured values were interpolated or scaled from other doses, and the other elements and quantities are unchecked at this one. No measured shift was compared for V. Measured with Y alone, in other stacks: −0.14 V for 0.1 nm of its oxide, and −0.22 V for 0.7 nm (Zheng et al., IEEE Transactions on Electron Devices, 2022).", "limits": "There is no silicon channel, gate metal or fixed charge, and the layer was put at the interface by hand. The potentials have no explicit long-range electrostatics. PET-MAD's energies favour large dipoles more than r²SCAN's do, so it probably exaggerates differences between layers. The slab's free faces can set its gap. The melt's height is fixed by an assumed volume for each oxide, which the added thickness mostly repeats.", "note": "This is one small glass. Its step scatters from glass to glass by 0.6 to 1.2 V, depending on the layer, so only the mean of many is a prediction. A state's shares are as the DFT code divides it among the atoms, and another division would give other shares.", "zero_of_the_shifts": "The blank only adds HfO₂ to HfO₂, which should shift nothing, yet its vacuum step lies 0.21 ± 0.05 V from that of the stack with no layer, for an unknown cause. So the zero of these shifts is unsure by about that much, and those from the blank were mostly more negative than the measured ones. This layer's mean shift is negative from the blank and positive from the stack with no layer, so the calculation doesn't show which way it moves a threshold.", "threshold_shift_of_all_cells_V": {"mean": -0.202, "standard_error": 0.075, "cells": 128, "mean_from_the_stack_with_no_layer": 0.011}, "r2SCAN": {"vacuum_step_hafnia_less_silica_eV": -0.227, "slab_gap_eV": 2.757, "highest_filled_state_shares": {"Si": 0.01, "O": 0.96, "Hf": 0.03, "Y": 0.0, "V": 0.0}, "lowest_empty_state_shares": {"Si": 0.02, "O": 0.26, "Hf": 0.0, "Y": 0.0, "V": 0.72}, "threshold_shift_V": -0.272, "largest_force_left_eV_per_angstrom": 0.114, "dopants": {"V": {"effective_coordination_number": 3.86, "oxygen_bond_angstrom": 1.731, "share_of_its_oxygens_on_Si": 0.38, "share_of_its_oxygens_on_Hf": 0.38}, "Y": {"effective_coordination_number": 5.39, "oxygen_bond_angstrom": 2.299, "share_of_its_oxygens_on_Si": 0.5, "share_of_its_oxygens_on_Hf": 0.67}}, "Si_O_Si_bridges": 41, "oxygens_on_one_Si": 14, "O_O_bonds": 0}, "structure_from_the_learned_potentials": {"cell_angstrom": [10.5, 10.5, 29.0], "elements": "Si O O Si Si Si Si O O Si Si O Si O O O O O O Si O O Si O O O O Si O Si O Si O O O O O O Si O O O Si O Si O Si Si O Si O Si Si O O Si O O O O O O O Si O Si O O O O O O O O O O Hf O O O O O O Hf Hf O Hf Hf Hf Hf O Hf O O Hf Hf Hf O O O O O O Hf Hf O O O O O O O Hf O O Hf O O O O O Hf O Hf O O O O O O O Hf O Hf O Hf Hf O O O Hf O Hf Hf O Y O V O O O Y O O V O", "tags": "111001111100101010001101100110101000101010111000011100101001101101110101111211211211111112111211211121221121112122111221211122121221121121112211111111111111", "positions_angstrom": [[8.964, 0.809, 13.282], [3.598, 4.375, 10.551], [6.142, 8.843, 11.493], [3.596, 3.694, 6.583], [5.059, 10.08, 8.403], [6.405, 7.265, 11.128], [1.49, 4.811, 12.774], [9.864, 1.012, 11.934], [5.969, 1.187, 15.326], [3.261, 0.355, 10.671], [6.963, 6.134, 8.17], [6.933, 4.547, 8.461], [0.154, 10.314, 11.15], [4.485, 0.013, 5.192], [5.272, 9.505, 14.013], [4.47, 0.942, 7.707], [4.235, 0.288, 11.968], [0.477, 1.61, 7.85], [4.698, 9.013, 7.255], [1.615, 8.083, 7.042], [0.802, 5.65, 13.994], [10.446, 6.08, 9.223], [4.222, 6.594, 6.536], [9.438, 3.89, 9.778], [4.987, 6.5, 11.45], [10.227, 4.294, 7.192], [6.672, 10.283, 8.569], [8.044, 6.547, 13.629], [7.436, 3.345, 10.9], [5.058, 1.201, 6.189], [9.598, 3.687, 16.508], [3.952, 9.093, 5.791], [10.025, 10.38, 9.668], [4.401, 7.62, 5.255], [2.312, 8.982, 5.832], [0.42, 6.954, 6.969], [7.589, 6.654, 12.056], [8.428, 6.353, 7.468], [3.847, 3.096, 9.579], [5.656, 6.439, 7.278], [1.778, 10.364, 11.084], [4.059, 3.789, 8.13], [6.04, 2.82, 11.462], [2.937, 1.795, 9.94], [7.917, 3.511, 9.357], [4.502, 2.638, 5.739], [7.608, 0.792, 7.67], [0.862, 3.185, 7.667], [8.03, 2.126, 8.542], [10.262, 8.816, 13.639], [10.199, 9.43, 18.979], [0.321, 4.698, 9.953], [9.959, 5.845, 7.708], [2.048, 3.235, 6.567], [8.45, 4.99, 13.986], [10.395, 0.1, 8.104], [6.81, 7.005, 9.565], [1.39, 3.783, 9.094], [3.802, 5.15, 5.934], [4.085, 9.849, 9.664], [7.621, 10.409, 13.037], [8.996, 0.065, 7.241], [5.489, 5.774, 16.817], [4.264, 5.117, 11.806], [0.916, 9.347, 7.843], [2.94, 2.866, 15.492], [5.272, 2.474, 10.102], [6.139, 1.755, 12.637], [6.688, 1.162, 6.354], [0.927, 5.209, 11.327], [2.917, 7.122, 7.45], [1.219, 8.544, 14.328], [6.746, 6.91, 14.516], [0.848, 6.507, 18.897], [8.423, 1.094, 16.599], [6.81, 0.24, 23.808], [1.78, 6.872, 15.454], [9.228, 7.611, 13.929], [8.74, 6.016, 22.167], [6.316, 6.064, 20.913], [10.484, 6.32, 16.445], [10.004, 3.976, 21.426], [2.476, 5.589, 16.931], [5.564, 7.584, 15.914], [10.095, 0.218, 17.48], [6.513, 9.377, 16.761], [10.066, 3.81, 14.515], [5.467, 9.641, 18.792], [0.256, 2.356, 20.423], [5.337, 5.816, 22.677], [9.182, 7.462, 20.034], [5.626, 2.236, 20.887], [1.979, 8.223, 17.002], [3.65, 9.408, 22.635], [2.815, 7.056, 18.408], [10.391, 5.882, 20.75], [7.676, 7.594, 21.461], [6.558, 4.206, 18.898], [2.933, 1.478, 14.721], [4.21, 2.616, 19.443], [6.722, 4.818, 23.651], [6.73, 3.309, 16.587], [0.442, 7.517, 21.931], [5.57, 9.859, 22.617], [2.958, 1.104, 18.268], [4.024, 10.271, 17.26], [7.484, 2.683, 21.718], [6.563, 8.31, 19.815], [6.288, 1.016, 18.279], [3.266, 7.865, 20.164], [2.062, 2.479, 21.552], [9.538, 9.051, 16.625], [2.814, 0.551, 21.38], [6.135, 7.887, 22.787], [9.459, 4.805, 18.819], [9.577, 7.537, 17.871], [4.064, 5.324, 19.028], [6.455, 0.272, 21.0], [4.696, 4.103, 21.654], [4.813, 7.816, 17.993], [3.583, 6.548, 23.179], [3.021, 4.118, 20.507], [1.447, 0.601, 16.92], [8.267, 3.378, 18.001], [8.618, 9.274, 22.079], [9.962, 0.808, 21.523], [1.535, 0.859, 19.659], [8.974, 2.403, 23.757], [9.859, 10.302, 14.217], [1.91, 5.642, 21.145], [4.53, 1.294, 22.204], [6.142, 6.376, 18.894], [3.334, 2.708, 17.116], [8.252, 0.932, 22.638], [8.758, 2.272, 13.99], [10.26, 9.254, 20.955], [8.376, 4.059, 22.852], [9.461, 1.921, 18.843], [3.999, 0.039, 19.828], [7.692, 6.9, 17.758], [2.533, 7.675, 21.935], [1.528, 9.606, 21.683], [4.964, 3.981, 17.445], [0.677, 4.674, 17.525], [1.455, 3.614, 19.144], [6.388, 3.203, 14.432], [3.069, 5.229, 12.89], [5.844, 10.188, 12.653], [5.428, 4.091, 12.367], [10.345, 8.963, 12.01], [4.322, 3.76, 15.225], [2.809, 9.944, 15.408], [3.739, 7.624, 15.194], [0.91, 3.341, 13.076], [6.789, 0.605, 16.63], [1.433, 3.559, 15.681]]}, "structure_after_r2SCAN": {"cell_angstrom": [10.5, 10.5, 29.0], "elements": "Si O O Si Si Si Si O O Si Si O Si O O O O O O Si O O Si O O O O Si O Si O Si O O O O O O Si O O O Si O Si O Si Si O Si O Si Si O O Si O O O O O O O Si O Si O O O O O O O O O O Hf O O O O O O Hf Hf O Hf Hf Hf Hf O Hf O O Hf Hf Hf O O O O O O Hf Hf O O O O O O O Hf O O Hf O O O O O Hf O Hf O O O O O O O Hf O Hf O Hf Hf O O O Hf O Hf Hf O Y O V O O O Y O O V O", "tags": "111001111100101010001101100110101000101010111000011100101001101101110101111211211211111112111211211121221121112122111221211122121221121121112211111111111111", "positions_angstrom": [[8.979, 0.694, 13.323], [3.584, 4.375, 10.544], [6.152, 8.807, 11.433], [3.596, 3.694, 6.583], [5.059, 10.08, 8.403], [6.378, 7.216, 11.138], [1.459, 4.711, 12.817], [9.904, 0.923, 11.998], [5.914, 0.995, 15.37], [3.27, 0.344, 10.659], [6.963, 6.134, 8.17], [6.933, 4.547, 8.461], [0.18, 10.255, 11.166], [4.485, 0.013, 5.192], [5.251, 9.437, 13.919], [4.47, 0.942, 7.707], [4.273, 0.304, 11.923], [0.477, 1.61, 7.85], [4.698, 9.013, 7.255], [1.615, 8.083, 7.042], [0.776, 5.515, 14.061], [10.463, 6.068, 9.225], [4.222, 6.594, 6.536], [9.426, 3.888, 9.756], [4.941, 6.486, 11.465], [10.227, 4.294, 7.192], [6.672, 10.283, 8.569], [8.002, 6.43, 13.654], [7.432, 3.364, 10.909], [5.058, 1.201, 6.189], [9.537, 3.47, 16.56], [3.952, 9.093, 5.791], [10.048, 10.374, 9.679], [4.401, 7.62, 5.255], [2.312, 8.982, 5.832], [0.42, 6.954, 6.969], [7.517, 6.568, 12.093], [8.428, 6.353, 7.468], [3.854, 3.095, 9.584], [5.656, 6.439, 7.278], [1.798, 10.334, 11.074], [4.059, 3.789, 8.13], [6.046, 2.825, 11.481], [2.945, 1.789, 9.933], [7.902, 3.51, 9.36], [4.502, 2.638, 5.739], [7.608, 0.792, 7.67], [0.862, 3.185, 7.667], [8.03, 2.126, 8.542], [10.262, 8.68, 13.65], [10.072, 9.157, 19.067], [0.311, 4.68, 9.963], [9.959, 5.845, 7.708], [2.048, 3.235, 6.567], [8.432, 4.878, 14.004], [10.395, 0.1, 8.104], [6.803, 6.965, 9.58], [1.39, 3.783, 9.094], [3.802, 5.15, 5.934], [4.068, 9.836, 9.639], [7.62, 10.351, 13.017], [8.996, 0.065, 7.241], [5.409, 5.515, 16.894], [4.236, 5.093, 11.824], [0.916, 9.347, 7.843], [2.878, 2.645, 15.554], [5.282, 2.488, 10.111], [6.164, 1.735, 12.639], [6.688, 1.162, 6.354], [0.867, 5.124, 11.379], [2.917, 7.122, 7.45], [1.184, 8.365, 14.398], [6.731, 6.779, 14.59], [0.787, 6.239, 18.977], [8.342, 0.818, 16.657], [6.726, -0.065, 23.894], [1.736, 6.693, 15.55], [9.205, 7.488, 13.896], [8.655, 5.712, 22.254], [6.232, 5.766, 20.996], [10.436, 6.074, 16.522], [9.92, 3.671, 21.512], [2.428, 5.365, 16.994], [5.532, 7.32, 16.04], [10.015, -0.069, 17.557], [6.424, 9.157, 16.836], [10.032, 3.689, 14.568], [5.416, 9.402, 18.891], [0.171, 2.051, 20.51], [5.253, 5.512, 22.763], [9.096, 7.155, 20.119], [5.538, 1.941, 20.974], [1.92, 7.989, 17.115], [3.566, 9.103, 22.722], [2.756, 6.788, 18.504], [10.305, 5.58, 20.842], [7.592, 7.29, 21.548], [6.496, 3.94, 18.965], [2.847, 1.26, 14.783], [4.121, 2.33, 19.532], [6.638, 4.513, 23.738], [6.679, 3.068, 16.647], [0.358, 7.212, 22.018], [5.486, 9.554, 22.703], [2.872, 0.866, 18.359], [3.974, 10.075, 17.344], [7.399, 2.378, 21.804], [6.489, 8.032, 19.905], [6.24, 0.783, 18.376], [3.231, 7.546, 20.276], [1.977, 2.175, 21.638], [9.463, 8.772, 16.696], [2.73, 0.246, 21.466], [6.051, 7.582, 22.874], [9.404, 4.534, 18.898], [9.499, 7.265, 17.956], [3.989, 5.042, 19.106], [6.371, -0.033, 21.086], [4.611, 3.798, 21.74], [4.745, 7.574, 18.088], [3.499, 6.243, 23.266], [2.934, 3.816, 20.598], [1.368, 0.347, 17.012], [8.213, 3.124, 18.056], [8.534, 8.969, 22.165], [9.878, 0.503, 21.609], [1.455, 0.564, 19.756], [8.89, 2.099, 23.843], [9.836, 10.149, 14.258], [1.826, 5.338, 21.231], [4.446, 0.989, 22.29], [6.058, 6.112, 18.991], [3.27, 2.454, 17.176], [8.168, 0.627, 22.724], [8.761, 2.136, 14.06], [10.174, 8.952, 21.051], [8.292, 3.754, 22.939], [9.395, 1.646, 18.902], [3.919, -0.242, 19.904], [7.6, 6.646, 17.831], [2.449, 7.37, 22.021], [1.444, 9.302, 21.77], [4.902, 3.722, 17.525], [0.635, 4.42, 17.593], [1.39, 3.312, 19.208], [6.331, 3.044, 14.497], [3.031, 5.167, 12.902], [5.85, 10.14, 12.605], [5.398, 4.068, 12.391], [10.405, 8.886, 12.027], [4.261, 3.528, 15.286], [2.759, 9.744, 15.503], [3.722, 7.464, 15.296], [0.908, 3.234, 13.128], [6.694, 0.388, 16.694], [1.382, 3.357, 15.746]]}, "run_times": ["melt and quench of 2 cells with the learned potential PET-MAD, 64 runs (156 atoms): 1,928 to 7,287 s each on 4 vCPUs (AMD EPYC, Intel Xeon).", "r²SCAN relaxation, 128 runs (156 atoms): 80 to 894 s each on 16 vCPUs (AMD EPYC, Intel Xeon).", "HSE06 single point, 4 runs (156 atoms): 507 to 569 s each on 16 vCPUs (AMD EPYC)."]}